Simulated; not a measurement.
{"material": "amorphous SiO₂/largely crystalline HfO₂ with an oxide layer of 50% Be and 50% Nb", "family": "dipole layers between amorphous silica and largely crystalline hafnia", "design": {"dopant": "Nb", "codopant": "Be", "share": 50}, "added_cations_1e14_per_cm2": {"Be": 3.63, "Nb": 3.63}, "method": "Learned potentials made this structure. NEP89 quenched the two films, and PET-MAD relaxed them, and then, with every mass set to 25 u, melted the middle of the stack at 5000 K, held it at 3200 K for 4.5 ps, cooled it to 1400 K in 9 ps and then to 100 K, and relaxed it. r²SCAN at 500 eV (PAW, Γ point, dipole correction) then relaxed it for up to 12 steps, towards 0.12 eV/Å. Atoms tagged 0 stayed where the potentials put them, and those tagged 2 moved as one body. The undoped stacks' and crystalline oxides' values were calculated beforehand in the DFT code, with the same PAW files. A threshold shift is the vacuum step of a blank, which is the same stack with a layer of HfO₂, less this stack's.", "check_against_measurements": "This method missed its check: for six elements, differences between mean shifts were 0.32 V off, where 0.25 was allowed and predicting no change gives 0.44. That supports a large change's direction, and not its size. The other quantities are unchecked. No measured shift was compared for Be. No measured shift was compared for Nb.", "limits": "There is no silicon channel, gate metal or fixed charge, and the layer was put at the interface by hand. The potentials have no explicit long-range electrostatics. PET-MAD's energies favour large dipoles more than r²SCAN's do, so it probably exaggerates differences between layers. The slab's free faces can set its gap. The melt's height is fixed by an assumed volume for each oxide, which the added thickness mostly repeats.", "note": "This is one small glass. Its step scatters from glass to glass by 0.6 to 1.2 V, depending on the layer, so only the mean of many is a prediction. A state's shares are as the DFT code divides it among the atoms, and another division would give other shares.", "zero_of_the_shifts": "The blank only adds HfO₂ to HfO₂, which should shift nothing, yet its vacuum step lies 0.26 ± 0.05 V from that of the stack with no layer, for an unknown cause. So the zero of these shifts is unsure by about that much, and those from the blank were mostly more negative than the measured ones. This layer's mean shift is negative from the blank and positive from the stack with no layer, so the calculation doesn't show which way it moves a threshold.", "threshold_shift_of_all_cells_V": {"mean": -0.103, "standard_error": 0.074, "cells": 126, "mean_from_the_stack_with_no_layer": 0.166}, "r2SCAN": {"vacuum_step_hafnia_less_silica_eV": -0.51, "slab_gap_eV": 2.917, "highest_filled_state_shares": {"O": 0.95, "Si": 0.0, "Hf": 0.05, "Be": 0.0, "Nb": 0.0}, "lowest_empty_state_shares": {"O": 0.31, "Si": 0.02, "Hf": 0.03, "Be": 0.01, "Nb": 0.63}, "threshold_shift_V": -0.406, "largest_force_left_eV_per_angstrom": 0.093, "dopants": {"Be": {"effective_coordination_number": 2.94, "oxygen_bond_angstrom": 1.536, "share_of_its_oxygens_on_Si": 0.45, "share_of_its_oxygens_on_Hf": 0.36}, "Nb": {"effective_coordination_number": 5.21, "oxygen_bond_angstrom": 1.964, "share_of_its_oxygens_on_Si": 0.19, "share_of_its_oxygens_on_Hf": 0.71}}, "Si_O_Si_bridges": 40, "oxygens_on_one_Si": 16, "O_O_bonds": 0}, "structure_from_the_learned_potentials": {"cell_angstrom": [10.5, 10.5, 29.0], "elements": "O O O O O O O O O O Si O O Si O Si O Si Si Si O O Si O Si Si O O O O O O O O O Si Si Si Si O O O O Si Si Si Si O O O O O O Si O Si Si Si O Si Si O O O Si O O O O O O O O O Hf O O Hf O O O O Hf Hf O Hf Hf O O O O O O O Hf Hf Hf O O O Hf O O O O Hf O O O O O Hf Hf O O O O Hf O O O Hf Hf O O Hf Hf O O O Hf O Hf O O Hf Hf O Hf O Hf O O O O O Be O O O Nb Nb Be Be O O O O O O Nb Nb O Be O O", "tags": "1111110101100110011011001100011111101000000011001010110101000101010000002122121222221111211211111221122111122212122222112121221122222111112122111111111111111111111111", "positions_angstrom": [[8.635, 0.826, 11.331], [4.2, 5.851, 10.562], [8.468, 8.377, 10.605], [0.404, 2.036, 11.033], [0.721, 4.715, 10.577], [9.418, 7.444, 15.887], [4.453, 9.65, 6.896], [0.866, 5.388, 17.654], [8.537, 1.467, 6.448], [0.374, 7.221, 10.628], [3.945, 4.662, 11.666], [7.376, 3.233, 5.135], [0.946, 4.693, 7.137], [3.599, 1.405, 14.375], [5.514, 0.318, 10.775], [6.876, 3.673, 9.058], [5.668, 2.308, 6.66], [4.26, 0.152, 11.8], [1.389, 3.277, 10.583], [7.638, 4.477, 6.176], [7.218, 4.575, 10.318], [7.008, 2.087, 9.469], [7.037, 1.801, 5.92], [3.736, 7.984, 8.955], [9.328, 2.786, 15.824], [9.924, 0.906, 10.332], [4.227, 7.091, 6.549], [0.634, 2.072, 6.728], [2.06, 8.692, 7.03], [0.148, 9.962, 10.93], [5.263, 3.861, 12.062], [2.812, 3.519, 11.293], [5.878, 8.631, 16.419], [0.28, 3.454, 15.696], [9.1, 5.709, 11.384], [10.15, 5.696, 7.16], [7.315, 4.896, 16.884], [1.544, 3.213, 7.466], [5.978, 0.838, 9.307], [6.539, 0.26, 5.543], [0.088, 8.867, 8.862], [5.784, 6.479, 8.525], [7.687, 3.846, 7.674], [4.573, 2.698, 7.786], [7.092, 8.084, 11.486], [4.852, 7.063, 9.711], [0.469, 8.68, 7.28], [9.09, 5.178, 6.035], [5.785, 8.115, 10.53], [5.279, 3.87, 8.7], [4.281, 1.543, 12.797], [10.352, 9.984, 6.504], [3.272, 2.872, 14.926], [10.051, 8.552, 10.302], [9.738, 0.863, 8.635], [7.647, 5.176, 11.785], [5.798, 6.813, 6.918], [10.146, 5.815, 10.218], [4.536, 1.378, 8.742], [9.944, 0.983, 7.034], [3.575, 8.362, 7.366], [7.117, 9.23, 12.661], [6.461, 5.6, 6.089], [3.372, 5.52, 12.94], [6.073, 9.755, 6.759], [4.499, 9.446, 12.816], [9.519, 5.755, 8.654], [6.605, 8.215, 6.607], [3.15, 3.108, 7.125], [6.627, 10.364, 8.175], [1.504, 2.949, 9.054], [10.481, 7.232, 6.763], [4.643, 1.388, 22.048], [7.979, 3.785, 15.897], [1.141, 8.11, 23.438], [1.138, 9.364, 21.854], [1.075, 8.229, 17.898], [6.39, 5.525, 22.337], [9.807, 0.197, 20.191], [1.143, 6.638, 22.05], [6.389, 4.15, 23.807], [8.137, 9.366, 21.855], [9.89, 5.527, 22.337], [4.642, 2.858, 23.439], [5.768, 4.722, 17.502], [0.674, 6.928, 16.429], [1.227, 4.475, 19.445], [7.53, 7.765, 18.567], [8.14, 6.641, 22.047], [7.635, 9.888, 14.948], [2.675, 8.08, 20.229], [1.144, 4.112, 21.858], [2.808, 1.148, 17.086], [6.271, 9.925, 19.995], [5.047, 6.74, 16.723], [0.915, 8.809, 19.84], [1.466, 9.912, 12.734], [2.892, 1.71, 23.865], [2.89, 4.151, 23.816], [1.217, 0.027, 18.704], [8.294, 6.204, 19.665], [9.886, 1.712, 23.865], [2.892, 6.962, 23.865], [6.455, 5.457, 20.214], [10.036, 5.334, 20.198], [5.624, 9.367, 14.487], [3.262, 0.36, 20.153], [6.39, 9.402, 23.813], [8.141, 1.393, 22.039], [4.641, 6.64, 22.046], [2.918, 5.227, 20.17], [9.888, 0.276, 22.338], [2.144, 4.091, 16.075], [6.389, 6.959, 23.864], [9.89, 6.961, 23.863], [4.646, 9.365, 21.852], [4.638, 4.113, 21.856], [2.89, 0.276, 22.337], [2.708, 3.722, 17.981], [9.28, 1.805, 17.077], [1.14, 1.388, 22.054], [4.378, 8.823, 19.634], [4.642, 8.11, 23.437], [4.696, 6.899, 18.687], [2.891, 9.403, 23.806], [8.14, 2.86, 23.434], [4.749, 4.703, 19.415], [4.535, 2.684, 19.315], [8.14, 4.118, 21.852], [6.395, 1.709, 23.862], [8.14, 8.11, 23.438], [9.889, 4.153, 23.809], [6.393, 0.273, 22.337], [1.956, 8.048, 13.041], [6.827, 1.788, 13.163], [7.879, 8.406, 16.59], [8.155, 9.462, 19.659], [8.671, 9.884, 17.722], [1.14, 2.861, 23.442], [1.148, 2.41, 19.472], [2.891, 5.523, 22.342], [9.885, 9.403, 23.81], [9.579, 7.937, 20.007], [3.49, 5.717, 15.994], [4.709, 0.487, 15.122], [10.004, 10.161, 13.388], [5.565, 2.488, 12.598], [8.373, 5.09, 18.072], [2.155, 8.256, 15.658], [4.607, 7.531, 14.642], [1.99, 9.787, 16.886], [8.321, 0.328, 13.281], [7.789, 2.916, 13.659], [9.607, 0.357, 16.948], [2.266, 0.496, 14.164], [1.368, 5.795, 14.857], [8.93, 2.03, 14.367], [6.938, 6.61, 12.157], [0.34, 10.31, 16.221], [6.995, 6.336, 16.144], [2.981, 1.723, 18.848], [2.88, 6.831, 14.163], [3.638, 9.333, 17.895], [0.332, 1.078, 19.418], [2.736, 0.052, 11.307], [7.804, 4.239, 13.032]]}, "structure_after_r2SCAN": {"cell_angstrom": [10.5, 10.5, 29.0], "elements": "O O O O O O O O O O Si O O Si O Si O Si Si Si O O Si O Si Si O O O O O O O O O Si Si Si Si O O O O Si Si Si Si O O O O O O Si O Si Si Si O Si Si O O O Si O O O O O O O O O Hf O O Hf O O O O Hf Hf O Hf Hf O O O O O O O Hf Hf Hf O O O Hf O O O O Hf O O O O O Hf Hf O O O O Hf O O O Hf Hf O O Hf Hf O O O Hf O Hf O O Hf Hf O Hf O Hf O O O O O Be O O O Nb Nb Be Be O O O O O O Nb Nb O Be O O", "tags": "1111110101100110011011001100011111101000000011001010110101000101010000002122121222221111211211111221122111122212122222112121221122222111112122111111111111111111111111", "positions_angstrom": [[8.626, 0.81, 11.29], [4.184, 5.832, 10.519], [8.465, 8.362, 10.578], [0.398, 2.034, 11.03], [0.722, 4.712, 10.564], [9.49, 7.446, 15.796], [4.453, 9.65, 6.896], [0.969, 5.344, 17.553], [8.537, 1.467, 6.448], [0.372, 7.218, 10.622], [3.964, 4.639, 11.626], [7.376, 3.233, 5.135], [0.946, 4.693, 7.137], [3.647, 1.391, 14.34], [5.528, 0.304, 10.764], [6.876, 3.673, 9.058], [5.668, 2.308, 6.66], [4.262, 0.151, 11.772], [1.384, 3.273, 10.582], [7.638, 4.477, 6.176], [7.256, 4.59, 10.29], [7.005, 2.09, 9.464], [7.037, 1.801, 5.92], [3.736, 7.984, 8.955], [9.391, 2.779, 15.735], [9.929, 0.896, 10.324], [4.227, 7.091, 6.549], [0.634, 2.072, 6.728], [2.06, 8.692, 7.03], [0.16, 9.956, 10.913], [5.289, 3.822, 11.96], [2.807, 3.512, 11.287], [5.952, 8.616, 16.347], [0.345, 3.431, 15.598], [9.121, 5.697, 11.411], [10.15, 5.696, 7.16], [7.388, 4.9, 16.746], [1.544, 3.213, 7.466], [5.978, 0.838, 9.307], [6.539, 0.26, 5.543], [0.088, 8.867, 8.862], [5.784, 6.479, 8.525], [7.687, 3.846, 7.674], [4.573, 2.698, 7.786], [7.091, 8.078, 11.461], [4.845, 7.058, 9.705], [0.469, 8.68, 7.28], [9.09, 5.178, 6.035], [5.776, 8.111, 10.519], [5.279, 3.87, 8.7], [4.303, 1.538, 12.757], [10.352, 9.984, 6.504], [3.33, 2.868, 14.858], [10.048, 8.547, 10.296], [9.738, 0.863, 8.635], [7.654, 5.173, 11.776], [5.798, 6.813, 6.918], [10.143, 5.813, 10.224], [4.536, 1.378, 8.742], [9.944, 0.983, 7.034], [3.575, 8.362, 7.366], [7.119, 9.227, 12.626], [6.461, 5.6, 6.089], [3.446, 5.498, 12.913], [6.073, 9.755, 6.759], [4.485, 9.444, 12.788], [9.519, 5.755, 8.654], [6.605, 8.215, 6.607], [3.15, 3.108, 7.125], [6.627, 10.364, 8.175], [1.504, 2.949, 9.054], [10.481, 7.232, 6.763], [4.773, 1.36, 21.926], [8.031, 3.771, 15.76], [1.27, 8.081, 23.316], [1.268, 9.335, 21.732], [1.169, 8.188, 17.796], [6.519, 5.496, 22.215], [9.926, 0.172, 20.082], [1.273, 6.609, 21.928], [6.519, 4.122, 23.685], [8.266, 9.337, 21.733], [10.02, 5.498, 22.215], [4.772, 2.829, 23.317], [5.853, 4.714, 17.369], [0.726, 6.898, 16.346], [1.341, 4.415, 19.352], [7.635, 7.74, 18.473], [8.27, 6.612, 21.925], [7.69, 9.885, 14.885], [2.813, 8.047, 20.114], [1.273, 4.084, 21.736], [2.922, 1.104, 16.971], [6.39, 9.894, 19.875], [5.118, 6.73, 16.619], [1.045, 8.754, 19.738], [1.506, 9.898, 12.696], [3.022, 1.682, 23.743], [3.02, 4.123, 23.694], [1.351, -0.018, 18.621], [8.42, 6.165, 19.539], [10.015, 1.683, 23.743], [3.022, 6.933, 23.743], [6.587, 5.418, 20.092], [10.158, 5.292, 20.073], [5.666, 9.353, 14.424], [3.4, 0.341, 20.029], [6.52, 9.373, 23.691], [8.27, 1.365, 21.917], [4.77, 6.612, 21.924], [3.034, 5.188, 20.046], [10.018, 0.247, 22.216], [2.196, 4.098, 15.999], [6.519, 6.931, 23.742], [10.02, 6.933, 23.741], [4.776, 9.336, 21.73], [4.767, 4.084, 21.734], [3.02, 0.247, 22.215], [2.781, 3.66, 17.871], [9.32, 1.815, 16.994], [1.269, 1.36, 21.932], [4.5, 8.8, 19.508], [4.772, 8.081, 23.315], [4.82, 6.869, 18.593], [3.02, 9.374, 23.684], [8.27, 2.831, 23.312], [4.875, 4.689, 19.314], [4.669, 2.671, 19.154], [8.27, 4.089, 21.73], [6.525, 1.68, 23.74], [8.269, 8.082, 23.316], [10.018, 4.125, 23.687], [6.522, 0.244, 22.215], [1.997, 8.03, 12.925], [6.843, 1.782, 13.155], [7.956, 8.4, 16.508], [8.277, 9.433, 19.559], [8.751, 9.88, 17.621], [1.27, 2.833, 23.32], [1.28, 2.36, 19.381], [3.021, 5.495, 22.22], [10.015, 9.374, 23.688], [9.701, 7.902, 19.891], [3.51, 5.742, 15.938], [4.773, 0.478, 15.066], [10.046, 10.175, 13.349], [5.594, 2.468, 12.547], [8.474, 5.103, 17.908], [2.169, 8.242, 15.525], [4.648, 7.522, 14.577], [2.065, 9.765, 16.784], [8.357, 0.332, 13.249], [7.786, 2.918, 13.671], [9.68, 0.371, 16.886], [2.322, 0.467, 14.132], [1.41, 5.779, 14.763], [8.984, 2.022, 14.284], [6.939, 6.605, 12.129], [0.419, 10.334, 16.169], [7.068, 6.336, 16.007], [3.118, 1.702, 18.722], [2.907, 6.836, 14.092], [3.712, 9.262, 17.764], [0.491, 1.024, 19.359], [2.742, 0.08, 11.262], [7.767, 4.233, 13.019]]}, "run_times": ["melt and quench of 2 cells with the learned potential PET-MAD, 64 runs (166 atoms): 3,505 to 8,430 s each on 4 vCPUs (AMD EPYC).", "r²SCAN relaxation, 128 runs (166 atoms): 115 to 928 s each on 16 vCPUs (AMD EPYC, Intel Xeon).", "HSE06 single point, 4 runs (166 atoms): 408 to 660 s each on 16 vCPUs (AMD EPYC, Intel Xeon)."]}